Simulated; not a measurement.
{"formula": "Ca6MgAl", "space_group": "I4/mmm", "property": "surface energy and work function", "of": {"face": "(1 0 1)", "termination": "half a plane of Mg, with Ca at 0.52 Å beneath it as cut"}, "method": {"name": "r²SCAN on a slab", "program": "dft", "known_error": "In our r²SCAN tests, work functions were 0.2 eV too low on average and up to 0.7 (37 faces of 16 crystals), and five elements' mean surface energies within 21% of measurement; compounds' are untested."}, "notes": ["The surface stress is rough: in our test on one face of a metal, it went from 0.8 to 1.9 N/m with the mesh and the thickness.", "The cut leaves half of one plane on each side, and a face that ends in a whole plane can have very different values.", "The cut breaks 20.3 Ca–Ca (3.82 to 3.98 Å), 7.4 Ca–Mg (3.32 Å) and 3.7 Ca–Al (3.32 Å) bonds per nm², for the two new faces together.", "The slab is bare and stoichiometric. A learned potential (PET-OMat) chose its cut and starting positions, from which r²SCAN relaxed it. A reconstruction may have been missed, and no other thickness was tried."], "structure": {"cell": {"a": 5.429, "c": 19.225}, "sites": [["Ca", "4e", 0, 0, 0.2492], ["Ca", "8g", 0, 0.5, 0.0992], ["Mg", "2a", 0, 0, 0], ["Al", "2b", 0, 0, 0.5]], "relaxed_in": "r²SCAN", "starting_structure": "a calculated one from the Alexandria database", "slab": {"atoms": 48, "thickness_A": 15.7, "surface_cell": {"a": 10.35, "b": 10.86, "gamma": 74.8}}}, "values": {"surface_energy_J_per_m2": 0.63, "work_function_eV": 2.81, "tensile_surface_stress_averaged_over_directions_N_per_m": 0.7, "outer_atoms_move_out_from_slab_middle_A": {"Mg": -0.04}}, "ground_state": {"method": "r²SCAN", "program": "dft", "energy_above_hull_meV_per_atom": 36, "magnetic_order": "none"}, "notes_on_the_results": {"notes": ["Another cut of this face gives 0.63 J/m², as the mean of its two sides.", "Another cut of this face gives 0.64 J/m², as the mean of its two sides."]}, "run_times": {"this_property": ["The learned potential PET-OMat, first guess at the structure, which DFT may not use (8 atoms): 7 s on 4 vCPUs (AMD EPYC).", "The learned potential PET-OMat, screening and relaxations of candidate slabs, 3 runs (at most 112 atoms): from 37 s (1 face) to 4.8 min (14 faces) on 16 vCPUs (AMD EPYC), summing to 7.1 min.", "r²SCAN relaxation in a fixed cell, 6 runs (cell with vacuum): from 24 s (16 atoms, 49 k-points, 4 steps) to 5.8 min (48 atoms, 12 k-points, 12 steps) on 16 vCPUs, summing to 11 min.", "r²SCAN single point, 8 runs: from 12 s (16 atoms, 100 k-points, cell with vacuum) to 3.1 min (48 atoms, 25 k-points, cell with vacuum) on 16 vCPUs, summing to 11 min.", "r²SCAN single point, 3 runs (8 atoms): from 56 s (700 k-points) to 2.0 min (800 k-points) on 4 vCPUs (Intel Xeon), summing to 4.6 min.", "Together these used 8.1 vCPU-hours.", "These runs were for 6 cuts of its faces together."]}}